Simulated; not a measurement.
{"formula": "BaAg2MgV2O8", "space_group": "P-3", "property": "point defect", "of": {"defect": "F on O's site", "site": ["O", "2d", "1/3", "2/3", 0.9815]}, "method": {"name": "r²SCAN supercell at one k-point, searched from several starting structures in PBEsol, relaxed in VASP, given its energies by single points in our DFT code, corrected for its size, and set against HSE06's band edges", "program": "VASP 6.6.1 for the supercells' structures, with our DFT code for their energies, our DFT code for the band edges and the permittivity, and pydefect 0.10.1 for the correction", "known_error": "Twenty donors' levels were 0.15 eV from measured ones on average, but the seven deeper than 0.1 eV were 0.4 off and the worst 1.4; formation energies were 0.5 eV off for Schottky and Frenkel pairs, nearly all in halides, and a like calculation of neutral oxygen vacancies was 0.8 eV off. All those tests but the oxygen vacancies' had VASP's energies for the supercells, and not our DFT code's. The cells weren't relaxed again in our DFT code, which would usually change the energies only slightly. A capture's relaxation and emission peak are more sensitive to that."}, "notes": ["Charges from +1 to −1 were calculated, in a supercell of 84 atoms whose images lie 9.5 Å apart. There, at one mean-value k-point, away from Γ, VASP relaxed eleven defect structures with PBEsol, and then, with r²SCAN, the best at each charge that the defect held. A relaxation stops, often at its first step in the second functional, once it is predicted to gain under 4 meV more in the first or 8 meV in the second, and that gain is counted. One that runs out of steps may have up to 50 meV left. The size correction (after Kumagai and Oba) uses a static permittivity of 10.4 to 16.7 by axis. Of two sites it is on the one that is lowest at a charge of +1, by 0.20 eV in PBEsol. Its other charges were started only there, and on another site its levels may differ.", "Each charge's spin was chosen at a k-point that splits degenerate levels, and in PBEsol unless another came close there, so a higher one may be the true one. Only the nearest neighbours are listed, so longer bonds may be left out. In such a compound of V, HSE06's gap may be too wide as well as too narrow, and the levels' depths err with it. The edges' error also passes into the formation energies of charged states, and of those with a shallow or localised carrier.", "The remaining notes are on the crystal's structure and ground state.", "r²SCAN puts Cu's and Ag's filled d levels too high, so such a compound's gap is typically 0.8 to 1.5 eV too narrow, and can close."], "caution": "Some of these results are doubtful; see the notes after them.", "values": {"host_band_gap_eV": 4.42, "stable_charges": [1, 0], "further_charges_may_be_stable": true, "transition_levels": [{"charges": "+1/0", "above_valence_band_eV": 2.95, "below_conduction_band_eV": 1.48}], "formation_energy_with_fermi_level_at_valence_band_top_eV": {"+1": -0.92, "0": 2.03}, "formation_energy_with_fermi_level_in_mid_gap_eV": 1.29, "growth_for_these_energies": {"chemical_potentials_from_elements_at_0_K_eV": {"F": -2.95, "O": -0.87}, "in_equilibrium_with": ["elemental Ag", "solid MgF₂ from the Materials Project", "solid AgVO₃ from the Materials Project", "solid Ba₂V₂O₇ from the Materials Project", "solid Mg₂V₂O₇ from the Materials Project"]}, "unpaired_electrons": {"+1": 0, "0": 1}, "capture_of_a_carrier": {"charge_before": 0, "captures": "hole", "zero_phonon_line_eV": 2.95, "relaxation_energy_eV": 1.05, "mean_phonon_energy_meV": 65, "huang_rhys_factor": 16.1, "classical_barrier_to_nonradiative_capture_eV": 0.85, "emission_peak_if_radiative_eV": 1.89, "emission_width_at_300_K_eV": 0.67}}, "structure": {"cell": {"a": 5.509, "c": 7.215}, "sites": [["Ag", "2d", "1/3", "2/3", 0.3175], ["Ba", "1a", 0, 0, 0], ["Mg", "1b", 0, 0, 0.5], ["V", "2d", "1/3", "2/3", 0.7489], ["O", "2d", "1/3", "2/3", 0.9815], ["O", "6g", 0.0897, 0.3331, 0.6757]], "relaxed_in": "r²SCAN", "starting_structure": "a calculated one from the Materials Cloud three-dimensional crystals database, as copied in the data set Massive Atomic Diversity"}, "ground_state": {"method": "r²SCAN", "program": "our DFT code", "energy_above_hull_meV_per_atom": 0, "magnetic_order": "none"}, "notes_on_the_results": {"notes": ["Aligned by the mean electrostatic potential, HSE06's valence-band top lies 0.80 eV below r²SCAN's, and its conduction-band bottom 0.43 eV above r²SCAN's, whose gap is 3.20 eV with the supercell's settings. Unless it is said below, a deep level stays put while those edges move, so its depth changes by that edge's shift.", "The formation energies and levels are from single points in our DFT code with r²SCAN, at the same k-point, on the structures that VASP relaxed: the perfect cell's and the defect's at charges of +1, 0 and −1. The elements' energies are our DFT code's too, as the chemical potentials are. The structures, the spins, the orbitals that decide which states count and the relaxation that follows a capture are VASP's. So are r²SCAN's own gap and band edges above, and the energy by which the perfect crystal traps a carrier, which therefore compares only roughly with the energies here.", "At a charge of +1, it has 1 V at 1.81 Å, where O had 1 V at 1.68 Å. At a charge of 0, with one unpaired electron and 87% of the atoms' spin on one V, it has 1 V at 1.90 Å, where O had 1 V at 1.68 Å, and lies 0.4 Å off the site. At a charge of −1, with two unpaired electrons and 84% of the atoms' spin on one V, it has 1 V at 2.00 Å, 1 Ag at 2.46 Å and 1 Ba at 2.81 Å, where O had 1 V at 1.68 Å and 1 Ag at 2.42 Å, and lies 0.4 Å off the site.", "By these energies the crystal can't form from O₂ at 1000 K and 1 bar (−1.10 eV for O), so the growth that needs the least of that gas is taken, whether or not it is the best.", "At a charge of 0 the defect can capture a hole from the valence-band top, which frees 2.95 eV. The atoms then move, by 4.0 amu^½ Å in mass-weighted distance, and give 1.05 eV to phonons, so the emission peaks at 1.89 eV. Of that relaxation, 0.27 eV is the correction for the cell's size, mostly for the ions' polarisation beyond it. The motion and its forces are only those within the cell. By the forces that set off that motion, the phonons' mean energy is 65 meV, and so the Huang–Rhys factor is 16. That makes the band 0.62 eV wide at half its height in the cold, and 0.67 eV at 300 K. The two states' parabolas cross 0.85 eV up, which is the classical barrier to capture without light. Any error in HSE06's gap passes into these energies. Stiff modes rule the phonons' mean energy, so the Huang–Rhys factor is a lower bound. The hole is taken from its band's edge, though by this method it first traps itself in this crystal, by 0.67 eV, which would lower the zero-phonon line by as much. In our tests in GaN, this method's emission peaks were 0.15 to 0.9 eV too low.", "At a charge of −1, but for the move of the conduction-band bottom to HSE06's, electrons are bound hardly more deeply than in the perfect crystal, if at all, and may lie on the host. So that charge isn't counted. Whether a charge more negative than 0 is stable isn't known, since that turns on an energy that this method can't give.", "These numbers aren't settled, and are only for information. With the Fermi level at the valence-band top, the formation energy came out at 5.84 eV at a charge of −1. Counted from the valence-band top, the runs put the level (0/−1) at 3.81 eV.", "With the Fermi level less than 0.92 eV above the valence-band top its energy is below zero, so it would form until it had pushed the Fermi level back."]}, "run_times": {"this_property": ["Our DFT code, r²SCAN single point (14 atoms, 4×4×4 k-mesh): 8 s on 4 vCPUs (AMD EPYC).", "Our DFT code, HSE06 single point with band energies (14 atoms, 24 k-points, bands at 2 k-points): 29 s on 16 vCPUs (AMD EPYC).", "Our DFT code, r²SCAN single point with band energies (14 atoms, 108 k-points, bands at 4 k-points): 10 s on 4 vCPUs (AMD EPYC).", "Our DFT code, r²SCAN DFPT Γ-point phonons, permittivity and Born charges with their ground state (14 atoms, 4×4×4 k-mesh, further k-points of its own for the field's response): 22 s on 16 vCPUs (AMD EPYC).", "Our DFT code, r²SCAN DFPT Γ-point phonons with their ground state (14 atoms, 192 k-points): 46 s on 16 vCPUs (AMD EPYC).", "pydefect, finite-size charge corrections, 13 runs: 2 to 3 s each on 4 vCPUs (AMD EPYC), summing to 32 s.", "Our DFT code, r²SCAN single point, 4 runs (84 atoms, 1 k-point): from 45 s to 1.8 min (spin-polarised, charged cell) on 4 vCPUs (Intel Xeon), summing to 4.6 min.", "Its runs, timed or not, include those on the perfect crystal, and any on an element, but not those behind its hull of competing phases."]}}